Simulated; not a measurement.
{"formula": "Hf2Ni9As", "space_group": "P4/mmm", "property": "electric field gradients and quadrupole couplings", "method": {"name": "r²SCAN", "program": "our DFT code", "known_error": "In our tests on 74 crystals, 83 quadrupole couplings of various elements lay typically 10% from the measured ones, and within 25% four times in five, though small ones can be far off."}, "notes": ["The gradients are for atoms at rest. Vzz is the tensor's principal value of largest size. A coupling is the size of eQVzz/h, for the isotope's tabulated quadrupole moment Q (Stone, IAEA, INDC(NDS)-0833, 2021). A site's number counts its element's sites in the structure's order.", "Spin–orbit coupling is left out, which can move the gradients at and beside Hf. In our tests it moved some heavy elements' by next to nothing, and Bi's in Bi₂Se₃ by over half.", "The gradient at Ni1, Ni2, Ni3 and Ni4 is less sure than the known error says. In our repeats of gradients over 0.3 × 10²¹ V/m² that passed our other checks, our DFT code's and VASP's sizes differed by over a quarter at 17 of 48 sites of Ni and 12 of 44 of Ir, against 4% of all others."], "caution": "Some of these results are doubtful; see the notes after them.", "structure": {"cell": {"a": 3.657, "c": 10.879}, "sites": [["Hf", "2g", 0, 0, 0.3297], ["Ni", "1c", 0.5, 0.5, 0], ["Ni", "2e", 0, 0.5, 0.5], ["Ni", "2h", 0.5, 0.5, 0.3276], ["Ni", "4i", 0, 0.5, 0.1569], ["As", "1a", 0, 0, 0]], "relaxed_in": "r²SCAN", "starting_structure": "a calculated one from the Alexandria database"}, "values": {"sites": {"Hf": {"Vzz_1e21_V_per_m2": 1.61, "asymmetry": 0.0, "isotope": "177Hf", "quadrupole_coupling_size_MHz": 131, "highest_NQR_line_MHz": 28.1}, "Ni1": {"Vzz_1e21_V_per_m2": -4.83, "asymmetry": 0.0, "isotope": "61Ni", "quadrupole_coupling_size_MHz": 18.9, "highest_NQR_line_MHz": 9.45}, "Ni2": {"Vzz_1e21_V_per_m2": -3.67, "asymmetry": 0.58, "isotope": "61Ni", "quadrupole_coupling_size_MHz": 14.4, "highest_NQR_line_MHz": 7.59}, "Ni3": {"Vzz_1e21_V_per_m2": -4.3, "asymmetry": 0.0, "isotope": "61Ni", "quadrupole_coupling_size_MHz": 16.9, "highest_NQR_line_MHz": 8.43}, "Ni4": {"Vzz_1e21_V_per_m2": -4.24, "asymmetry": 0.68, "isotope": "61Ni", "quadrupole_coupling_size_MHz": 16.6, "highest_NQR_line_MHz": 8.92}, "As": {"Vzz_1e21_V_per_m2": 1.92, "asymmetry": 0.0, "Vzz_axis": "along c", "isotope": "75As", "quadrupole_coupling_size_MHz": 14.4, "highest_NQR_line_MHz": 7.21}}}, "ground_state": {"method": "r²SCAN", "program": "our DFT code", "energy_above_hull_meV_per_atom": 51, "magnetic_order": "none"}, "notes_on_the_results": {"notes": ["By Löwdin's projections, As's p orbital along the axis of Vzz holds 1.25 electrons, and the two across it 1.29 each on average. These counts move charge from anions to cations, so they compare only between sites with like neighbours, and to about 0.03 electron. In our tests an imbalance of under 0.2 electron followed the gradient poorly.", "At Hf, Ni1, Ni2, Ni3 and Ni4, a coarser mesh of k-points may change the gradient by up to a quarter, or by 0.04 × 10²¹ V/m² where it is small."]}, "run_times": {"this_property": ["Our DFT code, r²SCAN single point with electric field gradients (12 atoms, 1,296 k-points): 27 s on 16 vCPUs (AMD EPYC).", "Our DFT code, r²SCAN single point with electric field gradients (12 atoms, 588 k-points): 43 s on 4 vCPUs (AMD EPYC).", "Our DFT code, r²SCAN single point (12 atoms, 588 k-points): 55 s on 4 vCPUs (AMD EPYC).", "Together these used 14 vCPU-minutes."]}}